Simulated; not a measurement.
{"formula": "YNpO4(OH)2", "space_group": "P-1", "property": "relaxed structure and formation energy", "method": {"name": "r²SCAN", "program": "dft", "known_error": "On compounds of Pa to Cm in our tests, with or without rVV10, it missed over 50 measured formation enthalpies by 0.07 to 0.08 eV per atom and 147 volumes by 2.2% on average."}, "notes": ["A learned potential took the relaxation's first steps, and DFT finished it. No distortion of lower symmetry was looked for, except any that an order of spins or orbitals brings, so the crystal may be unstable against one.", "The values with spin–orbit coupling rest on a further run, with no atom moved. All the others leave it out. With Pa to Cm we haven't tested the coupling's effect on the formation energy against measurement, and it can differ much between functionals and between programs.", "The hull is built from a list of measured and predicted phases of these elements, in the same method. Most of those were relaxed by a learned potential and then loosely by DFT, which in a few left the potential's cell as it was.", "In our tests the cohesive energies of 22 transition metals missed by 0.4 eV per atom on average, and a compound carries its elements' errors in proportion.", "In our tests the cohesive energies of Th to Cm missed by up to 1 eV per atom.", "The formation energy leaves out zero-point energy, which matters with so much hydrogen.", "A label such as O1 counts that element's sites, in the structure's order.", "Our list of phases has no other structure of this formula, so none was compared.", "Neptunium has no stable isotope, so this crystal is radioactive.", "Where empty 5f levels set the gap, that in r²SCAN can be far narrower than a hybrid functional's, and we haven't tested it against measurement.", "With spin–orbit coupling a gap in r²SCAN is usually too narrow, so it needn't be nearer the real one than the gap without."], "structure": {"cell": {"a": 5.108, "b": 5.291, "c": 5.906, "alpha": 63.22, "beta": 67.24, "gamma": 63.58}, "sites": [["Y", "1a", 0, 0, 0], ["Np", "1h", 0.5, 0.5, 0.5], ["O", "2i", 0.0764, 0.7502, 0.7461], ["O", "2i", 0.2762, 0.5763, 0.2701], ["O", "2i", 0.4037, 0.1428, 0.721], ["H", "2i", 0.1009, 0.2575, 0.2708]], "relaxed_in": "r²SCAN", "before_relaxation": {"source": "a calculated one from the Alexandria database", "space_group": "P-1", "cell": {"a": 5.235, "b": 5.446, "c": 5.945, "alpha": 62.86, "beta": 66.67, "gamma": 63.65}, "sites": [["Y", "1a", 0, 0, 0], ["Np", "1h", 0.5, 0.5, 0.5], ["O", "2i", 0.0866, 0.7479, 0.7466], ["O", "2i", 0.2748, 0.5888, 0.268], ["O", "2i", 0.3925, 0.1528, 0.7203], ["H", "2i", 0.0877, 0.2661, 0.265]]}}, "values": {"formation_energy_eV_per_atom": -2.467, "energy_above_hull_meV_per_atom": 41, "cohesive_energy_eV_per_atom": 5.49, "band_gap_eV": 1.35, "gap_is_direct": false, "least_direct_gap_eV": 1.37, "density_g_per_cm3": 5.67, "volume_Å3_per_atom": 12.41, "magnetic_order": "none", "formation_energy_with_spin_orbit_eV_per_atom": -2.5, "band_gap_with_spin_orbit_eV": 1.21, "least_direct_gap_with_spin_orbit_eV": 1.23, "dimensions_of_bonding": 3, "is_polar": false, "nearest_neighbours_Å": {"O–H": 0.97, "Np–O": 1.9, "Y–O": 2.24}, "neighbours": {"Y": "6 O (2 at 2.24, 2 at 2.27 and 2 at 2.29 Å) [YO₆ octahedron, angles 85 to 95°]", "Np": "6 O (4 at 1.90 and 2 at 2.30 Å) [NpO₆ octahedron, uneven bonds]", "O1": "1 H at 0.97 Å, 1 Y at 2.24 Å and 1 Np at 2.30 Å", "O2": "1 Np at 1.90 Å and 1 Y at 2.29 Å", "O3": "1 Np at 1.90 Å and 1 Y at 2.27 Å", "H": "1 O at 0.97 Å, facing 1 O at 2.23 Å (O–H···O 141°)"}, "shortest_distances_of_other_pairs_Å": {"Y–Np": 3.88}, "lowest_mixture_of_other_formulas": [{"formula": "Y2NpO6", "space_group": "P4_2/mnm", "share_of_atoms": 0.45, "formation_energy_eV_per_atom": -3.552, "structure_is_from": "Alexandria"}, {"formula": "H2O", "space_group": "Cmc2_1", "share_of_atoms": 0.3, "formation_energy_eV_per_atom": -1.045, "structure_is_from": "the Materials Project"}, {"formula": "NpO3", "space_group": "I4/mcm", "share_of_atoms": 0.2, "formation_energy_eV_per_atom": -2.971, "structure_is_by_analogy": true}, {"formula": "O2", "space_group": "C2/m", "share_of_atoms": 0.05, "formation_energy_eV_per_atom": -0.028, "structure_is_from": "the Materials Project"}], "energy_above_that_mixture_meV_per_atom": 41}, "notes_on_the_results": {"notes": ["Through its 6 O, Y shares corners with 6 Np. Through its 6 O, Np shares corners with 6 Y.", "The formation energy is relative to hcp Y (ferromagnetic in r²SCAN, unlike the real metal; the moments lower that metal by about 40 meV per Y atom), α-Np, O₂ molecules and H₂ molecules.", "No moments survive from a start with parallel spins.", "The band gap is indirect, from a point near k = (0.3, 0.27, 0.31) to the zone-boundary point k = (0.5, 0, 0). The least direct gap lies at a point near k = (0.35, 0.32, 0.37). Here k is in the reciprocal axes of the conventional cell."]}, "run_times": {"relaxation_and_ground_state": ["The learned potential PET-OMat, first guess at the structure, which DFT may not use (10 atoms): 9 s on 4 vCPUs (AMD EPYC).", "r²SCAN single point, 2 runs (10 atoms): 11 s (48 k-points) and 58 s (80 k-points, spin-polarised) on 4 vCPUs (Intel Xeon).", "r²SCAN single point, 2 runs (10 atoms): 17 s (336 k-points) and 34 s (80 k-points, spin-polarised) on 16 vCPUs (Intel Xeon).", "r²SCAN relaxation (10 atoms, 80 k-points, 9 steps): 25 s on 16 vCPUs (Intel Xeon).", "r²SCAN single point with band energies (10 atoms, 80 k-points, bands at 251 k-points): 12 s on 16 vCPUs (Intel Xeon).", "r²SCAN single point with band energies, 2 runs (10 atoms, 80 k-points): 12 s (bands at 52 k-points) and 16 s (bands at 15 k-points) on 4 vCPUs (Intel Xeon).", "r²SCAN+SOC single point with band energies, 2 runs (10 atoms, 48 k-points): 13 s (bands at 15 k-points) and 2.4 min (with a search for the band edges over many further k-points) on 16 vCPUs (Intel Xeon).", "Together these used 72 vCPU-minutes."]}}